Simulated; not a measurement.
{"formula": "Y5Ru4Pd", "space_group": "P4/mmm", "property": "Bader charges", "method": {"name": "r²SCAN, with Bader's analysis of the density", "program": "our DFT code", "known_error": "In our tests on over 100 crystals, our DFT code's and VASP's mean charges of an element differed by 0.01 e in the median, and by about 0.3 e at most, in perchlorates, where our DFT code's match a calculation with all the electrons."}, "notes": ["Sites are numbered by element in the order of the structure's list, and are given only where an element's atoms differ by 0.05 e or more.", "A Bader charge is not an oxidation state: in a salt it's usually smaller, and in an alloy it also counts how the atoms share the space.", "Our own script averages the atoms' charges, and gives any maximum of the density on a bond between two like atoms of a non-metal or metalloid to those atoms.", "Electrons between the atoms, as in an electride, count as an atom's unless the density has a maximum there."], "structure": {"cell": {"a": 3.417, "c": 17.002}, "sites": [["Y", "1a", 0, 0, 0], ["Y", "2g", 0, 0, 0.198], ["Y", "2g", 0, 0, 0.3943], ["Ru", "2h", 0.5, 0.5, 0.0996], ["Ru", "2h", 0.5, 0.5, 0.3005], ["Pd", "1d", 0.5, 0.5, 0.5]], "relaxed_in": "r²SCAN", "starting_structure": "a calculated one from the Alexandria database"}, "values": {"mean_charges_e": {"Y": 1.53, "Ru": -1.56, "Pd": -1.39}, "charges_of_unlike_sites_e": {"Ru1": -1.53, "Ru2": -1.6}, "mean_basin_volumes_Å3": {"Y": 14.5, "Ru": 25.1, "Pd": 25.3}}, "ground_state": {"method": "r²SCAN", "program": "our DFT code", "energy_above_hull_meV_per_atom": 17, "magnetic_order": "none"}, "run_times": {"this_property": ["Our DFT code, r²SCAN single point with Bader charges (10 atoms, 400 k-points): 28 s on 4 vCPUs (AMD EPYC)."]}}